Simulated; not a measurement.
{"material": "Pm-3m ScPt₃(111) on P-6m2 WN(0001)", "family": "joints between two conductors", "design": {"substrate": "WN", "film": "ScPt3", "fit": 1}, "method": "One abrupt interface between two stoichiometric slabs in vacuum, at 0 K, with the film strained to the substrate. Indices are on the axes of each space group's standard setting. Each crystal was relaxed beforehand in r²SCAN+rVV10 in VASP. The learned potential PET-MAD ranked its faces and endings, and with D3 chose the arrangement, and but for magnetic metals and some other magnets set the film's thinning and inner displacements and each slab's far face, which DFT holds as they are. r²SCAN+rVV10 in our DFT code (PAW, 480 eV, dipole correction) relaxed up to 6 Å on each side of the interface, and the same atoms of each slab alone, for up to three pairs of endings. The values are those of the pair with the highest work of separation less the cost of its two cuts, which is the potential's less what the bare slabs gain in DFT.", "check_against_measurements": {"summary": "The works were compared with published values for 30 pairs. The 6 pairs of solid elements, whose values rest on estimated surface energies, were 0.27 J/m² off (root mean square), but the 24 of a metal on a carbide, nitride or boride, mostly measured as liquid drops and then raised by 28% (the median by which the solid metals' calculated surface energies exceed their liquids' measured surface tensions), were 1.3 J/m² too high on average, and their differences hardly beat predicting none (1.15 against 1.26 J/m²). The work functions of 41 faces, nearly all of elements, were 0.31 eV off, and 0.11 eV too low on average. Works between other compounds, and the distance, are unchecked. About a fifth of the library was added after this comparison: most of its magnets, ordered alloys and semimetals, every crystal of over 24 atoms, and those with Pr, Nd or a noble gas.", "properties": {"work of separation": {"bar": "missed, with an error in a change of 1.18 J/m², against a bar of 0.45 and 1.44 for predicting no change", "least_change_taken_as_resolved": "1.45 J/m²"}, "contact potential": {"bar": "missed, with an error in a change of 0.41 eV, against a bar of 0.30 and 0.82 for predicting no change", "least_change_taken_as_resolved": "0.45 eV"}}}, "warnings": ["Nothing tests whether the two crystals would react, or whether this interface could be grown. Other faces, endings or oxygen contents can give very different values."], "substrate": {"formula": "WN", "space_group": "P-6m2", "lattice_lengths_A": [2.845, 2.845, 2.888], "face": "(0001)", "cells_in_the_ending": 1, "outer_planes_before_relaxing": "W, N at 1.4 Å, W at 2.9 Å", "bare_work_function_eV": 5.26}, "film": {"formula": "ScPt3", "space_group": "Pm-3m", "lattice_lengths_A": [3.973, 3.973, 3.973], "face": "(111)", "cells_in_the_ending": 1, "outer_planes_before_relaxing": "ScPt₃, ScPt₃ at 2.3 Å", "note": "The lattice lengths are the unstrained crystal's, and the bare levels the strained film's.", "bare_work_function_eV": 4.88}, "fit": "1 cell of ScPt₃(111) on 4 of WN(0001), with [01-1] along [11-20], in 28.0 Å² and 56 atoms; the film is strained by +1.2% and +1.2% in the plane and −0.7% along its normal", "values": {"work_of_separation_J_per_m2": 5.9, "shortest_distance_across_A": 2.7, "contact_potential_eV": -0.38}, "standard_errors": {}, "definitions": {"work_of_separation_J_per_m2": "The energy to part the interface into two relaxed slabs, with the film still strained.", "shortest_distance_across_A": "The shortest distance between an atom of the substrate and one of the film.", "contact_potential_eV": "The film's work function less the substrate's, on the bare faces that join."}, "search": ["the learned potential PET-MAD, with D3's dispersion, relaxed 32 placings of 2 pairs of endings, and has a work of separation of 5.57 J/m² for this one", "WN ends, before relaxing and in one cell of its face, in W, N at 1.4 Å, W at 2.9 Å", "ScPt₃ ends, before relaxing and in one cell of its face, in ScPt₃, ScPt₃ at 2.3 Å"], "other_endings": [], "bonding": "shortest distance across 2.70 Å (Pt–W, the film's atom first); contacts within 1.17 times their covalent radii and 0.7 Å of both atoms' shortest: Pt–W 32.1 per nm² at 2.70–2.77 Å, Sc–W 10.7 per nm² at 2.97–2.98 Å", "structure": {"cell_A": [[5.69, 0.0, 0.0], [-2.845, 4.927, 0.0], [0.0, 0.0, 38.4]], "symbols": "N W N W N W N W N W N W N W N W N W N W N W N W N W N W N W N W Sc Pt Pt Pt Sc Pt Pt Pt Sc Pt Pt Pt Sc Pt Pt Pt Sc Pt Pt Pt Sc Pt Pt Pt", "substrate_atoms": 32, "positions_from_the_learned_potential_A": [[0.01, 1.65, 7.51], [0.01, 0.0, 8.64], [0.0, 1.64, 10.18], [0.0, 0.0, 11.55], [-0.0, 1.64, 12.97], [2.84, 4.92, 14.42], [-0.01, 1.64, 15.81], [2.84, 4.92, 17.25], [-1.42, 4.11, 7.51], [-1.42, 2.47, 8.64], [-1.42, 4.11, 10.18], [-1.42, 2.47, 11.55], [-1.42, 4.11, 12.97], [4.27, 2.46, 14.41], [-1.43, 4.09, 15.81], [4.27, 2.45, 17.26], [2.85, 1.65, 7.51], [2.85, 0.0, 8.64], [2.85, 1.64, 10.18], [2.85, 0.0, 11.55], [2.84, 1.64, 12.97], [-0.0, 4.93, 14.42], [2.85, 1.64, 15.8], [0.0, 4.92, 17.25], [1.43, 4.11, 7.51], [1.43, 2.47, 8.64], [1.42, 4.11, 10.18], [1.42, 2.47, 11.55], [1.42, 4.11, 12.97], [1.42, 2.46, 14.42], [1.42, 4.1, 15.84], [1.42, 2.46, 17.25], [4.26, 2.45, 30.89], [1.42, 2.41, 30.87], [0.03, 0.0, 30.87], [2.81, 0.0, 30.87], [1.42, 0.81, 28.65], [4.26, 0.81, 28.62], [-0.01, 3.27, 28.62], [2.84, 3.27, 28.62], [1.42, 4.09, 26.36], [-1.42, 4.09, 26.36], [2.84, 1.63, 26.36], [-0.0, 1.63, 26.36], [4.27, 2.45, 24.09], [1.42, 2.45, 24.09], [2.84, 4.91, 24.09], [-0.0, 4.91, 24.09], [1.42, 0.81, 21.82], [4.27, 0.82, 21.82], [-0.01, 3.27, 21.82], [2.85, 3.27, 21.82], [1.42, 4.1, 19.72], [-1.42, 4.07, 19.47], [2.87, 1.65, 19.46], [-0.03, 1.65, 19.47]], "relaxed_positions_A": [[0.01, 1.65, 7.51], [0.01, 0.0, 8.64], [0.0, 1.64, 10.18], [0.0, 0.0, 11.55], [-0.0, 1.65, 12.98], [2.87, 4.94, 14.42], [-0.01, 1.65, 15.82], [2.85, 4.93, 17.25], [-1.42, 4.11, 7.51], [-1.42, 2.47, 8.64], [-1.42, 4.11, 10.18], [-1.42, 2.47, 11.55], [-1.42, 4.11, 12.97], [4.26, 2.47, 14.43], [-1.41, 4.09, 15.84], [4.27, 2.46, 17.31], [2.85, 1.65, 7.51], [2.85, 0.0, 8.64], [2.85, 1.64, 10.18], [2.85, 0.0, 11.55], [2.85, 1.64, 12.97], [-0.02, 4.94, 14.43], [2.87, 1.65, 15.84], [-0.0, 4.93, 17.26], [1.43, 4.11, 7.51], [1.43, 2.47, 8.64], [1.42, 4.11, 10.18], [1.42, 2.47, 11.55], [1.42, 4.11, 13.0], [1.43, 2.44, 14.42], [1.43, 4.1, 15.86], [1.42, 2.46, 17.25], [4.26, 2.46, 30.93], [1.41, 2.43, 30.91], [0.03, 0.02, 30.91], [2.8, 0.02, 30.91], [1.42, 0.82, 28.69], [4.26, 0.83, 28.66], [-0.01, 3.28, 28.66], [2.84, 3.28, 28.66], [1.42, 4.11, 26.4], [-1.43, 4.11, 26.4], [2.84, 1.64, 26.4], [-0.0, 1.64, 26.4], [4.26, 2.46, 24.12], [1.42, 2.46, 24.12], [2.84, 4.93, 24.12], [-0.0, 4.93, 24.12], [1.42, 0.82, 21.88], [4.26, 0.84, 21.85], [-0.02, 3.28, 21.85], [2.86, 3.28, 21.85], [1.42, 4.11, 19.74], [-1.43, 4.08, 19.48], [2.86, 1.66, 19.48], [-0.02, 1.65, 19.48]], "largest_force_eV_per_A": 0.055}, "run_times": ["structure search with the learned potential PET-MAD and D3 (56 atoms): 103 s on 16 vCPUs (AMD EPYC).", "r²SCAN+rVV10 relaxation of a slab in our DFT code, 3 runs (24 to 56 atoms): 30 to 104 s each on 16 vCPUs (AMD EPYC, Intel Xeon).", "r²SCAN+rVV10 single point of a slab in our DFT code, 3 runs (24 to 56 atoms): 59 to 145 s each on 16 vCPUs (AMD EPYC, Intel Xeon)."]}